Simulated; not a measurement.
{"formula": "CsAu2F7", "space_group": "C2/c", "property": "point defect", "of": {"defect": "Sr on Cs's site"}, "method": {"name": "r²SCAN supercell at one k-point, searched from several starting structures in PBEsol, corrected for its size, and set against HSE06's band edges", "program": "VASP 6.6.1, with our DFT code for the band edges and the permittivity, and pydefect 0.10.1 for the correction"}, "notes": ["Charges from +1 to −1 were calculated, in a supercell of 80 atoms whose images lie 11.5 Å apart. There, at one mean-value k-point, away from Γ, VASP relaxed twelve defect structures with PBEsol, and then, with r²SCAN, the best at each charge that the defect held. A relaxation stops, often at its first step in the second functional, once it is predicted to gain under 4 meV more in the first or 8 meV in the second, and that gain is counted. One that runs out of steps may have up to 50 meV left. The size correction (after Kumagai and Oba) uses a static permittivity of 4.0 to 5.3 by axis.", "The band edges are HSE06's, by our DFT code, 4.0 eV apart. Aligned by the mean electrostatic potential, HSE06's valence-band top lies 1.06 eV below r²SCAN's, and its conduction-band bottom 0.64 eV above r²SCAN's, whose gap is 2.30 eV with the supercell's settings. These values leave out spin–orbit coupling, which narrows the ground state's gap by 0.13 eV. Unless it is said below, a deep level stays put while those edges move, so its depth changes by that edge's shift.", "Only the nearest neighbours are listed, so longer bonds may be left out.", "The remaining notes are on the crystal's structure and ground state.", "In our tests on compounds of Rh, Ir, Pd, Pt or Au with oxygen or a halogen, the gap in r²SCAN was typically 30 to 50% narrower than HSE06's, which may itself be too wide.", "With spin–orbit coupling a gap in r²SCAN is usually too narrow, so it needn't be nearer the real one than the gap without."], "caution": "Some of these results are doubtful; see the notes after them.", "values": {"stable_charges": null, "transition_levels": null, "formation_energy_with_fermi_level_at_valence_band_top_eV": null, "formation_energy_with_fermi_level_in_mid_gap_eV": null}, "structure": {"cell": {"a": 11.452, "b": 10.803, "c": 7.464, "beta": 125.14}, "sites": [["Cs", "4e", 0, 0.193, 0.25], ["Au", "8f", 0.1868, 0.3999, 0.8533], ["F", "4e", 0, 0.6805, 0.25], ["F", "8f", 0.1322, 0.0333, 0.0486], ["F", "8f", 0.1421, 0.453, 0.4478], ["F", "8f", 0.2328, 0.2509, 0.7628]], "relaxed_in": "r²SCAN", "starting_structure": "a calculated one from the Materials Project"}, "ground_state": {"method": "r²SCAN", "program": "our DFT code", "energy_above_hull_meV_per_atom": 0, "magnetic_order": "none"}, "notes_on_the_results": {"notes": ["The defect's levels aren't settled, since at a charge of −1 a run didn't finish or didn't settle.", "The study goes on without counting those runs of the defect, so none of the numbers below is settled. As the Fermi level rises through the gap, the defect's charge goes from +1 to 0. (+1/0) lies 2.78 eV above the valence-band top and 1.23 eV below the conduction-band bottom. But one of the defect's orbitals is on the border between those that move with their band edge and those that don't, which leaves its donor level (between 0.59 and 1.23 eV below the conduction-band bottom) and its deepest level (between 0.59 and 1.23 eV from the nearer band edge) unsettled.", "At a charge of +1, it has 10 F at 2.53 to 3.74 Å, where Cs had 12 F at 3.06 to 3.71 Å (of which 2 F are now 3.50 to 4.14 Å away), and 5 F atoms have moved 0.6 to 0.7 Å towards the defect's site. At a charge of 0, with one unpaired electron and 43% of the atoms' spin on two Au, it has 12 F at 2.54 to 3.79 Å, where Cs had 12 F at 3.06 to 3.71 Å, and lies 0.3 Å off the site.", "Formation energy, not settled: 1.03 eV with the Fermi level in mid-gap (−0.97 eV at the valence-band top and 1.81 eV at the conduction-band bottom), under the conditions of growth that favour the defect most, with chemical potentials, counted from the elements at 0 K, of −10.61 eV for Sr and −5.63 eV for Cs, in equilibrium with solid CsAuF₄ from the Materials Project, solid Au₃F₈ from the Materials Project and solid SrAu₂F₈ (structure by analogy). Where the energy is below zero, the defect would form until it had moved the Fermi level.", "At a charge of 0 the defect can capture a hole from the valence-band top, which frees 2.78 eV. Its luminescence isn't settled, since its level (+1/0) turns on whether one of its orbitals moves with a band edge, which is in doubt, so these numbers are only for information. The atoms then move, by 11.1 amu^½ Å in mass-weighted distance, and give 0.58 eV to phonons, so the emission peaks at 2.20 eV. Of that relaxation, 0.25 eV is the correction for the cell's size, mostly for the ions' polarisation beyond it. The motion and its forces are only those within the cell. By the forces that set off that motion, the phonons' mean energy is 46 meV, and so the Huang–Rhys factor is 13. That makes the band 0.39 eV wide at half its height in the cold, and 0.46 eV at 300 K. The two states' parabolas cross 2.1 eV up, which is the classical barrier to capture without light. Any error in HSE06's gap passes into these energies.", "At a charge of −1 at least one starting structure didn't settle, or rearranged the whole cell, and is left out. At a charge of −1 the extra electrons spread widely from each of the search's usual starting structures that settled in PBEsol, whose conduction band lies too low. A DX centre isn't ruled out."], "on_the_method": {"known_error": "Twenty donors' levels were 0.15 eV from measured ones on average, but the seven deeper than 0.1 eV were 0.4 off and the worst 1.4; formation energies were 0.5 eV off for Schottky and Frenkel pairs, nearly all in halides, and a like calculation of neutral oxygen vacancies was 0.8 eV off."}}, "run_times": {"this_property": ["Our DFT code, r²SCAN single point (20 atoms, 3×3×3 k-mesh): 12 s on 4 vCPUs (Intel Xeon).", "Our DFT code, HSE06 single point with band energies (20 atoms, 3×3×3 k-mesh, bands at 6 k-points): 2.6 min on 16 vCPUs (AMD EPYC).", "Our DFT code, r²SCAN single point with band energies (20 atoms, 48 k-points, bands at 4 k-points): 27 s on 4 vCPUs (Intel Xeon).", "Our DFT code, r²SCAN DFPT Γ-point phonons, permittivity and Born charges with their ground state (20 atoms, 45 k-points, further k-points of its own for the field's response): 76 s on 16 vCPUs (AMD EPYC).", "pydefect, finite-size charge corrections, 8 runs: 2 to 3 s each on 4 vCPUs (Intel Xeon), summing to 17 s.", "Its runs, timed or not, include those on the perfect crystal, and any on an element, but not those behind its hull of competing phases."]}}